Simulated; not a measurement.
{"formula": "C7H5FO2", "space_group": "P2_1/c", "property": "relaxed structure and formation energy", "method": {"name": "r²SCAN+rVV10", "program": "dft", "known_error": "On molecular and organic crystals with hydrogen in our tests, none with a Hubbard U, it put 14 formation energies 0.1 eV per atom below their measured enthalpies, and made volumes 5% too small, on average. Its competing phases and elements may have used any of our builds. Put on one zero, their energies agreed within 0.13 meV per atom in nine of ten, but about one magnetic run in fifty ended in another state."}, "notes": ["The hull is built from a list of measured and predicted phases of these elements, in the same method. Most of those were relaxed by a learned potential and then loosely by DFT, which in a few left the potential's cell as it was.", "The formation energy leaves out zero-point energy, which matters with so much hydrogen.", "The cohesive energy is relative to free atoms, and not to free molecules.", "An organic compound can lie far above the hull and still keep, since its bonds change only over high barriers.", "The groups are judged by their atoms' distances, and leave out bonds to metals.", "A label such as C1 counts that element's sites, in the structure's order.", "The formation energy is relative to graphite, H₂ molecules, O₂ molecules and F₂ molecules.", "Our list of phases has no other structure of this formula, so none was compared.", "In a crystal of molecules, the gap in r²SCAN+rVV10 was typically 35 to 45% narrower than by G₀W₀ in our tests."], "values": {"formation_energy_eV_per_atom": -0.444, "energy_above_hull_meV_per_atom": 224, "cohesive_energy_eV_per_atom": 5.26, "band_gap_eV": 3.61, "gap_is_direct": false, "least_direct_gap_eV": 3.72, "density_g_per_cm3": 1.58, "volume_Å3_per_atom": 9.81, "magnetic_order": "none", "covalent_groups_of_non_metals_per_formula_unit": {"C7H5FO2": 1}, "dimensions_of_bonding": 0, "is_polar": false, "nearest_neighbours_Å": {"H–O": 1.02, "C–H": 1.08, "C–O": 1.24, "C–F": 1.35, "C–C": 1.38}, "neighbours": {"C1, C2, C5 and C7": "1 H at 1.08 Å and 2 C at 1.38 to 1.40 Å (C–C–C 118 to 120°)", "C3": "1 F at 1.35 Å and 2 C at 1.38 and 1.39 Å", "C4": "3 C (2 at 1.40 and 1 at 1.47 Å)", "C6": "2 O at 1.24 and 1.31 Å (123° apart) and 1 C at 1.47 Å", "H1, H2, H4 and H5": "1 C at 1.08 Å", "H3": "1 O at 1.02 Å, facing 1 O at 1.56 Å (O–H···O 175°)", "O1": "1 H at 1.02 Å and 1 C at 1.31 Å", "O2": "1 C at 1.24 Å", "F": "1 C at 1.35 Å"}, "lowest_mixture_of_other_formulas": [{"formula": "C", "share_of_atoms": 0.467}, {"formula": "(H3O)F", "space_group": "Pnma", "share_of_atoms": 0.333, "formation_energy_eV_per_atom": -1.363, "structure_is_from": "the Materials Project"}, {"formula": "H2O", "space_group": "R-3", "share_of_atoms": 0.2, "formation_energy_eV_per_atom": -1.067, "structure_is_from": "the Materials Project"}], "energy_above_that_mixture_meV_per_atom": 224}, "structure": {"cell": {"a": 3.625, "b": 6.093, "c": 26.674, "beta": 91.73}, "sites": [["C", "4e", 0.0946, 0.1715, 0.1292], ["C", "4e", 0.1655, 0.0336, 0.0893], ["C", "4e", 0.182, 0.0973, 0.177], ["C", "4e", 0.323, 0.6727, 0.5979], ["C", "4e", 0.3387, 0.606, 0.687], ["C", "4e", 0.403, 0.682, 0.0555], ["C", "4e", 0.4101, 0.7414, 0.6468], ["H", "4e", 0.0292, 0.6687, 0.8769], ["H", "4e", 0.1004, 0.0855, 0.0513], ["H", "4e", 0.3467, 0.6441, 0.9841], ["H", "4e", 0.402, 0.655, 0.7253], ["H", "4e", 0.4659, 0.0987, 0.347], ["O", "4e", 0.2783, 0.7511, 0.0116], ["O", "4e", 0.4241, 0.0082, 0.4388], ["F", "4e", 0.1089, 0.2298, 0.2161]], "relaxed_in": "r²SCAN+rVV10", "before_relaxation": {"source": "a measured one from the Crystallography Open Database", "space_group": "P2_1/c", "cell": {"a": 3.704, "b": 6.264, "c": 26.66, "beta": 92.96}, "sites": [["C", "4e", 0.0928, 0.1559, 0.1283], ["C", "4e", 0.1637, 0.0212, 0.0885], ["C", "4e", 0.1788, 0.0842, 0.1766], ["C", "4e", 0.319, 0.6791, 0.5978], ["C", "4e", 0.3327, 0.6135, 0.6872], ["C", "4e", 0.399, 0.6789, 0.0556], ["C", "4e", 0.404, 0.746, 0.647], ["H", "4e", 0.027, 0.6898, 0.8789], ["H", "4e", 0.0976, 0.074, 0.0507], ["H", "4e", 0.3334, 0.6391, 0.9862], ["H", "4e", 0.3883, 0.6559, 0.726], ["H", "4e", 0.4809, 0.0986, 0.3455], ["O", "4e", 0.2811, 0.7453, 0.0111], ["O", "4e", 0.4332, 0.0099, 0.4378], ["F", "4e", 0.1081, 0.2142, 0.2154]]}}, "measured": ["Measured at 100 K: a = 3.704 Å, b = 6.264 Å, c = 26.660 Å and β = 92.96° (Hathwar et al., The journal of physical chemistry. A, 2011; COD 1516194). The relaxed volume is 4.7% smaller. In the measured cell, the relaxed fractional coordinates put every atom within 0.15 Å of its measured place."], "notes_on_the_results": {"notes": ["DFT reaches this structure both by itself and after a learned potential has taken the relaxation's first steps. No distortion of lower symmetry was looked for, except any that an order of spins or orbitals brings, so the crystal may be unstable against one.", "The strongest bonds, judged by their lengths, form separate C₇H₅O₂F groups, and the shortest contact between those is H–O at 1.56 Å. Between atoms other than H it is O–O at 2.57 Å.", "No moments survive from a start with parallel spins.", "The band gap is indirect, from a point near k = (0, 0.25, 0) to the zone-boundary point k = (0.5, 0.5, 0). The least direct gap lies at a point near k = (0, 0.42, 0). Here k is in the reciprocal axes of the conventional cell."]}, "run_times": {"relaxation_and_ground_state": ["The learned potential PET-MAD, first guess at the structure, which DFT may not use (60 atoms): 25 s on 4 vCPUs (Intel Xeon).", "r²SCAN+rVV10 single point, 2 runs (60 atoms, spin-polarised): 12 s (20 k-points) and 14 s (18 k-points) on 16 vCPUs.", "r²SCAN+rVV10 relaxation, 4 runs (60 atoms): from 9 s (24 k-points, 2 steps) to 36 s (18 k-points, 19 steps) on 16 vCPUs (AMD EPYC), summing to 79 s.", "r²SCAN+rVV10 single point with band energies, 3 runs (60 atoms, 24 k-points): from 9 s (bands at 9 k-points) to 16 s (bands at 40 k-points) on 16 vCPUs (AMD EPYC), summing to 38 s.", "Together these used 40 vCPU-minutes."]}}